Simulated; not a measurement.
{"formula": "PaP", "space_group": "Fm-3m", "property": "optical response and colour of a metal", "method": {"name": "r²SCAN", "program": "dft", "known_error": "In our tests on 21 metals, its reflectance near 633 nm missed the measured one by 4 percentage points in the median, but by 19 to 28 in copper, TiN and AuAl₂, and in an earlier test by 38 in VN."}, "notes": ["The spectrum is that of independent particles, without local fields or spin–orbit coupling. The free electrons' damping isn't calculated, but taken as 0.1 eV. The transitions between bands are smeared by 0.1 eV, and their lifetimes, which would smooth peaks and dips, are left out.", "A reflectance is a flat surface's at normal incidence, and the colour is that of its mirror reflection in daylight. They and ε are means over polarisations. The film is free-standing and has that mean ε, and the sunlight is AM1.5G. The sphere is far smaller than the wavelength, and a value for a range is a mean over photon energy. The dip is the lowest clear local minimum from 390 to 750 nm, and its place is only rough.", "Correlation, which makes the electrons of a narrow f band heavier, is left out, so the real plasma energies are probably lower. r²SCAN misplaces the f levels of Pa, so the transitions from or to them are unreliable.", "The lowest plasmon is taken as the first energy at which ε₁ rises through zero with an ε₂ under 2, or under 5 if that zero is sharp. The strongest peak of energy loss can lie far higher. Over 8 eV ε₁ often grazes zero, so the plasmon can be many eV wide, and another zero could have counted. Its energy hasn't been tested against measurement.", "The remaining notes are on the crystal's structure and ground state.", "Few compounds of Pa have been made, so a missing competing phase is likelier than usual.", "DFT can miss strong correlation in the 5f bands of protactinium, so the real states at the Fermi level may be quite different."], "values": {"unscreened_plasma_energy_of_free_electrons_eV": 3.07, "lowest_plasmon_eV": 13.16, "interband_onset_eV": null, "reflectance_percent": {"450 nm": 32, "550 nm": 24, "633 nm": 29, "650 nm": 32}, "permittivity_at_633_nm": {"ε1": 1.6, "ε2": 6.0}, "dip_in_reflectance": {"wavelength_nm": 560, "reflectance_percent": 24}, "interband_ε2": {"0.5 eV": 55, "0.75 eV": 60, "1 eV": 26, "1.25 eV": 13, "1.5 eV": 12, "2 eV": 5.7, "3 eV": 6.9, "5 eV": 5.9}, "colour_CIELAB": {"L*": 58, "a*": 7, "b*": -10, "C*": 12}, "sunlight_absorbed_by_an_opaque_piece_percent": 51, "daylight_through_a_10_nm_film_percent": 58, "absorption_of_a_small_sphere_in_water_um2_per_um3": {"400 to 700 nm": 11, "700 to 1350 nm": 11}, "mean_interband_ε2_from_800_to_2500_nm": 32}, "structure": {"cell": {"a": 5.617}, "sites": [["Pa", "4a", 0, 0, 0], ["P", "4b", 0.5, 0.5, 0.5]], "relaxed_in": "r²SCAN", "starting_structure": "a calculated one, made by putting other elements into a structure from the Materials Project or the Crystallography Open Database and relaxing it with the learned potential PET-OMat"}, "ground_state": {"method": "r²SCAN", "program": "dft", "energy_above_hull_meV_per_atom": 0, "magnetic_order": "none"}, "notes_on_the_results": {"notes": ["The mean ε₁ first rises through zero at 1.86 eV, but with an ε₂ of 6.7 that is too damped to count as a plasmon. The lowest zero that is sharp, or has little loss, is the plasmon at 13.16 eV.", "Up to 8 eV, the mean ε₂ of the transitions between bands has local peaks of 35 at 3.5 eV and 14 at 7.7 eV. It is already over 1 at 0.3 eV, the lowest energy that is looked at, so no onset is given. A clear window, in which it stays under 1 just above the plasmon, is looked for only where the plasmon lies under 5 eV.", "Between 0.5 and 5 eV, a small sphere of it in water absorbs with its most prominent peak at 4.88 eV, where its cross-section for each volume is 77 μm² per μm³ and ε is −1.5 + 6.2i. The sphere's plasmon needs ε₁ near −3.5 and a small ε₂."]}, "run_times": {"this_property": ["r²SCAN single point with independent-particle optics (2 atoms, 11×11×11 k-mesh, 36 bands, k·p interpolation between the k-points): 16 s on 4 vCPUs (Intel Xeon)."]}}